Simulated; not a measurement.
{"molecule": "MeCpH", "what": "How 1-methylcyclopentadiene ionises, takes up an electron and breaks into ions, in the gas", "formula": "C6H8", "smiles": "CC1=CC=CC1", "about": "Each species is calculated as one molecule in vacuum, in its lowest form found. Molecules are chosen to fill series, and some have never been made.", "method": {"program": "PySCF 2.15.1, with density fitting. Our own code converges most of its orbitals, by direct minimisation, moves the atoms, and does some of its sums in a faster order.", "structures": "Relaxed in ωB97X-D3(BJ) and def2-TZVP (def2-SVP on C and H past 12 atoms), with core potentials beyond Kr, and with diffuse s and p functions for an anion. Differences of its forces gave the harmonic vibrations. Hirshfeld's charges and spins rest on spherical, spin-restricted Hartree–Fock atoms in their ground configurations, with fractional fillings.", "search": "A neutral's shapes, conformers and spins were searched with the learned potential OrbMol-v2, and then with DFT. Each ion was relaxed in its likely spins, first in def2-SVP, from the neutral's structure, from forms that the potential proposed and, with up to 8 atoms, from stretched and bent ones. It's the lowest form that any start reached, even if its bonds changed. Other isomers weren't searched for, and may lie lower.", "energies": "Differences of single points on those structures, with all electrons and scalar relativity (X2C), in x2c-TZVPPall with diffuse s, p and d functions (on H, x2c-TZVPall with a diffuse s). Each electronic state is the lowest found in ωB97X-D3(BJ), and the other methods start from it. Open shells are unrestricted, and so is a singlet where that was found to lower it. The main method is ωB97M-V, whose VV10 term is added after convergence, and B2GP-PLYP is a double hybrid. Each species has the spin that is lowest in ωB97M-V, unless all three other functionals put another lower. PBE0, and r²SCAN more so, tend to spread a hole or an extra electron too widely, which makes such ions too stable. An anion counts only if it holds its electron, in ωB97M-V and at its own structure, since the energy of one that doesn't depends on the basis.", "CCSD(T)": "On BHandHLYP's determinant of the same state, in x2c-QZVPPall with diffuse s to f functions (on H, x2c-TZVPPall with diffuse s and p). The empty orbitals are cut to the natural ones with fillings over about 10⁻⁴, and MP2 adds the rest. The valence is correlated, with the outer core of groups 1 to 12 and the filled d shell of groups 13 and 14. It isn't extrapolated to a complete basis.", "shared_terms": "Every method's value includes the same spin–orbit shift, from two-component X2C with Boettger's screening, in a split-valence basis, with 30% exact and 70% non-collinear Slater exchange, whose spin part is scaled where a transition metal's spin would otherwise change. In tests that scaling itself lowered a state by up to 0.14 eV (2% of an ionisation energy), and which states had it isn't recorded. The shift can also miss much of a degenerate level's lowering, which matters most in small radicals of heavy metals. Adiabatic values and thresholds are for 0 K, with the same unscaled zero-point energies. Vertical ones have none. An affinity is positive where the anion lies below the neutral.", "neutrals_whose_search_was_refined_in_PBE0-D3(BJ)_in_dft": ["MeCpH", "CH3", "MeCp"]}, "checks_against_measurements": ["On 58 measured vertical ionisation energies of main-group molecules (all closed-shell, and mostly halides, hydrides and organics), ωB97M-V is off by a mean of 0.14 eV (1.3%), which passes the limit of 3% that was set beforehand, as do its trends. Its mean signed error is -0.7%, and its largest is 0.64 eV. Its differences between related molecules are 8% off, and 123 of the 123 that are clearly not zero have the right sign. The other methods' mean errors are PBE0-D3(BJ) 2.6% on 58, r²SCAN-D4 3.9% on 58, B2GP-PLYP-D3(BJ) 1.5% on 58, CCSD(T) 0.8% on 57.", "On 34 measured adiabatic ionisation energies of main-group molecules (mostly small hydrides, halides and alkyls, and none of Ga, In, Sn or Zn), ωB97M-V is off by a mean of 0.16 eV (1.6%), which passes the limit of 3% that was set beforehand, as do its trends. Its mean signed error is -1.5%, and its largest is 0.49 eV. Its differences between related molecules are 6% off, and 62 of the 63 that are clearly not zero have the right sign. The other methods' mean errors are PBE0-D3(BJ) 2.0% on 52, r²SCAN-D4 2.6% on 52, B2GP-PLYP-D3(BJ) 1.4% on 52, CCSD(T) 0.7% on 52. Cases that ωB97M-V was probably fitted to don't count for it.", "On 16 measured thresholds of dissociative ionisation (of halomethanes, three hydrides and three carbonyls), ωB97M-V is off by a mean of 0.25 eV (2.1%), which passes the limit of 3% that was set beforehand, as do its trends. Its mean signed error is -2.1%, and its largest is 0.86 eV. Its differences between related molecules are 8% off, and 20 of the 21 that are clearly not zero have the right sign. The other methods' mean errors are PBE0-D3(BJ) 0.8% on 16, r²SCAN-D4 2.1% on 16, B2GP-PLYP-D3(BJ) 4.0% on 16, CCSD(T) 1.0% on 14.", "Vertical affinities and the other thresholds have no check of their own."], "check_of_the_search": "120 of these molecules, of up to 25 atoms, were drawn at random and calculated again from other starts, with twice the search. Of 63 main-group ones, 59 kept their ionisation energies and adiabatic affinity within 0.05 eV (about 0.5% of an ionisation energy), and in 1 a value changed by over 0.2 eV or only one search found the ion. Of 57 with a transition metal, 54 kept their ionisation energies and adiabatic affinity within 0.05 eV (about 0.5% of an ionisation energy), and in none a value changed by over 0.2 eV or only one search found the ion.", "check_in_a_second_code": "Psi4 1.11 repeated ωB97M-V's single points for 56 small molecules drawn at random, from its own first guess and with no search for the electronic state. Of 99 adiabatic ionisation energies and affinities, 88 agree within 0.02 eV (about 0.2% of an ionisation energy, or 1% of an affinity), and 9 differ by over 0.1 eV. In 8 of those Psi4's total energies are the higher, as they would be if it stopped in a higher state. The median difference is 0.3 meV. ", "doubts": ["Some of these results are doubtful; see the notes after them."], "ionisation": {"vertical_ionisation_energy": {"eV": {"ωB97M-V": 8.07, "PBE0-D3(BJ)": 7.99, "r²SCAN-D4": 7.91, "B2GP-PLYP-D3(BJ)": 8.14, "CCSD(T)": 8.35}, "agreement": "They agree on its sign, and span 0.44 eV (5% of ωB97M-V's).", "of_which_eV": {"spin–orbit": 0.0}}, "adiabatic_ionisation_energy": {"eV": {"ωB97M-V": 7.84, "PBE0-D3(BJ)": 7.75, "r²SCAN-D4": 7.66, "B2GP-PLYP-D3(BJ)": 7.91, "CCSD(T)": 8.12}, "agreement": "They agree on its sign, and span 0.46 eV (6% of ωB97M-V's).", "of_which_eV": {"zero-point": -0.02, "spin–orbit": 0.0}}, "the_ion's_relaxation_from_the_neutral's_structure_in_ωB97M-V_eV": -0.2, "the_orbital_that_is_emptied_in_ωB97M-V": {"percent_on": {"C 2p": 95}, "rms_radius_Å": 1.8, "without_that_electron_it_is_a": "doublet"}}, "attachment": {"notes": ["At the neutral's structure, MeCpH⁻ isn't bound in these calculations, so no vertical affinity is given.", "No form of MeCpH⁻ was found that holds its electron and lies less than 1 eV above MeCpH, in ωB97X-D3(BJ) and without zero-point energy."]}, "breaking": {"a_threshold_is": "The least energy that an electron has to bring, for two parts at rest in their lowest forms. An ion can appear later than that, since no barrier or rate of breaking is calculated, and attachment happens only at the molecule's resonances, which aren't calculated either. A negative threshold means that the step gives out energy. To break a bond into neutrals or an ion pair, an electron usually has to excite the molecule first, which can take several eV more than the energy given. Only the breaks that are listed were calculated, and another, such as one within a ligand or the loss of H2 or HX, may need less.", "breaks": [{"parts": [{"species": "C5H5 (SMILES [C]1=CC=CC1)", "spins": {"C5H5 (SMILES [C]1=CC=CC1)": "doublet", "C5H5⁺ (from the SMILES [C]1=CC=CC1)": "singlet", "C5H5⁻ (from the SMILES [C]1=CC=CC1)": "singlet"}, "in_ωB97M-V_eV": {"adiabatic ionisation energy": 8.22, "adiabatic electron affinity": 1.26}}, {"species": "CH3", "name": "methyl radical", "spins": {"CH3": "doublet", "CH3⁺": "singlet", "CH3⁻": "singlet"}, "in_ωB97M-V_eV": {"adiabatic ionisation energy": 9.74, "adiabatic electron affinity": 0.05}}], "thresholds": [{"bond dissociation energy at 0 K": "MeCpH → C5H5 (SMILES [C]1=CC=CC1) + CH3", "eV": {"ωB97M-V": 4.63, "PBE0-D3(BJ)": 4.54, "r²SCAN-D4": 4.26, "B2GP-PLYP-D3(BJ)": 4.58, "CCSD(T)": 4.57}, "agreement": "They agree on its sign, and span 0.37 eV (8% of ωB97M-V's).", "of_which_eV": {"zero-point": -0.3, "spin–orbit": 0.0}}, {"dissociative ionisation": "e⁻ + MeCpH → C5H5⁺ (from the SMILES [C]1=CC=CC1) + CH3 + 2 e⁻", "eV": {"ωB97M-V": 12.85, "PBE0-D3(BJ)": 12.92, "r²SCAN-D4": 12.66, "B2GP-PLYP-D3(BJ)": 12.83, "CCSD(T)": 12.88}, "agreement": "They agree on its sign, and span 0.26 eV (2% of ωB97M-V's).", "of_which_eV": {"zero-point": -0.32, "spin–orbit": 0.0}, "dissociation_energy_of_MeCpH⁺_into_these_in_ωB97M-V_eV": 5.01}, {"dissociative ionisation": "e⁻ + MeCpH → C5H5 (SMILES [C]1=CC=CC1) + CH3⁺ + 2 e⁻", "eV": {"ωB97M-V": 14.37, "PBE0-D3(BJ)": 14.53, "r²SCAN-D4": 14.41, "B2GP-PLYP-D3(BJ)": 14.36, "CCSD(T)": 14.38}, "agreement": "They agree on its sign, and span 0.17 eV (1% of ωB97M-V's).", "of_which_eV": {"zero-point": -0.25, "spin–orbit": 0.0}, "dissociation_energy_of_MeCpH⁺_into_these_in_ωB97M-V_eV": 6.52}, {"dissociative attachment": "e⁻ + MeCpH → C5H5⁻ (from the SMILES [C]1=CC=CC1) + CH3", "eV": {"ωB97M-V": 3.37, "PBE0-D3(BJ)": 3.46, "r²SCAN-D4": 3.21, "B2GP-PLYP-D3(BJ)": 3.36, "CCSD(T)": 3.33}, "agreement": "They agree on its sign, and span 0.25 eV (7% of ωB97M-V's).", "of_which_eV": {"zero-point": -0.36, "spin–orbit": 0.0}}, {"dissociative attachment": "e⁻ + MeCpH → C5H5 (SMILES [C]1=CC=CC1) + CH3⁻", "eV": {"ωB97M-V": 4.58, "PBE0-D3(BJ)": 4.61, "r²SCAN-D4": 4.39, "B2GP-PLYP-D3(BJ)": 4.63, "CCSD(T)": 4.52}, "agreement": "They agree on its sign, and span 0.24 eV (5% of ωB97M-V's).", "of_which_eV": {"zero-point": -0.33, "spin–orbit": 0.0}}, {"ion pair": "e⁻ + MeCpH → C5H5⁺ (from the SMILES [C]1=CC=CC1) + CH3⁻ + e⁻", "eV": {"ωB97M-V": 12.8, "PBE0-D3(BJ)": 12.99, "r²SCAN-D4": 12.79, "B2GP-PLYP-D3(BJ)": 12.88, "CCSD(T)": 12.82}, "agreement": "They agree on its sign, and span 0.20 eV (2% of ωB97M-V's).", "of_which_eV": {"zero-point": -0.35, "spin–orbit": 0.0}}]}, {"parts": [{"species": "MeCp", "name": "methylcyclopentadienyl radical", "spins": {"MeCp": "doublet", "MeCp⁺": "triplet", "MeCp⁻": "singlet"}, "in_ωB97M-V_eV": {"adiabatic ionisation energy": 8.0, "adiabatic electron affinity": 1.6}}, {"species": "H", "name": "hydrogen atom", "spins": {"H": "doublet", "H⁺": "singlet", "H⁻": "singlet"}, "in_ωB97M-V_eV": {"adiabatic ionisation energy": 13.45, "adiabatic electron affinity": 0.76}}], "thresholds": [{"bond dissociation energy at 0 K": "MeCpH → MeCp + H", "eV": {"ωB97M-V": 3.38, "PBE0-D3(BJ)": 3.26, "r²SCAN-D4": 3.19, "B2GP-PLYP-D3(BJ)": 3.35, "CCSD(T)": 3.45}, "agreement": "They agree on its sign, and span 0.26 eV (8% of ωB97M-V's).", "of_which_eV": {"zero-point": -0.37, "spin–orbit": 0.0}}, {"dissociative ionisation": "e⁻ + MeCpH → MeCp⁺ + H + 2 e⁻", "eV": {"ωB97M-V": 11.38, "PBE0-D3(BJ)": 11.16, "r²SCAN-D4": 11.04, "B2GP-PLYP-D3(BJ)": 11.23, "CCSD(T)": 11.53}, "agreement": "They agree on its sign, and span 0.49 eV (4% of ωB97M-V's).", "of_which_eV": {"zero-point": -0.34, "spin–orbit": 0.0}, "dissociation_energy_of_MeCpH⁺_into_these_in_ωB97M-V_eV": 3.53}, {"dissociative ionisation": "e⁻ + MeCpH → MeCp + H⁺ + 2 e⁻", "eV": {"ωB97M-V": 16.83, "PBE0-D3(BJ)": 16.89, "r²SCAN-D4": 16.8, "B2GP-PLYP-D3(BJ)": 16.93, "CCSD(T)": 17.05}, "agreement": "They agree on its sign, and span 0.25 eV (1% of ωB97M-V's).", "of_which_eV": {"zero-point": -0.37, "spin–orbit": 0.0}, "dissociation_energy_of_MeCpH⁺_into_these_in_ωB97M-V_eV": 8.99}, {"dissociative attachment": "e⁻ + MeCpH → MeCp⁻ + H", "eV": {"ωB97M-V": 1.78, "PBE0-D3(BJ)": 1.71, "r²SCAN-D4": 1.69, "B2GP-PLYP-D3(BJ)": 1.7, "CCSD(T)": 1.79}, "agreement": "They agree on its sign, and span 0.10 eV (6% of ωB97M-V's).", "of_which_eV": {"zero-point": -0.39, "spin–orbit": 0.0}}, {"dissociative attachment": "e⁻ + MeCpH → MeCp + H⁻", "eV": {"ωB97M-V": 2.61, "PBE0-D3(BJ)": 2.67, "r²SCAN-D4": 2.51, "B2GP-PLYP-D3(BJ)": 2.84, "CCSD(T)": 2.73}, "agreement": "They agree on its sign, and span 0.33 eV (13% of ωB97M-V's).", "of_which_eV": {"zero-point": -0.37, "spin–orbit": 0.0}}, {"ion pair": "e⁻ + MeCpH → MeCp⁺ + H⁻ + e⁻", "eV": {"ωB97M-V": 10.62, "PBE0-D3(BJ)": 10.58, "r²SCAN-D4": 10.36, "B2GP-PLYP-D3(BJ)": 10.72, "CCSD(T)": 10.81}, "agreement": "They agree on its sign, and span 0.45 eV (4% of ωB97M-V's).", "of_which_eV": {"zero-point": -0.34, "spin–orbit": 0.0}}]}, {"parts": [{"species": "C6H7 (SMILES [CH2]C1=CC=CC1)", "spins": {"C6H7 (SMILES [CH2]C1=CC=CC1)": "doublet", "C6H7⁺ (from the SMILES [CH2]C1=CC=CC1)": "singlet", "C6H7⁻ (from the SMILES [CH2]C1=CC=CC1)": "singlet"}, "in_ωB97M-V_eV": {"adiabatic ionisation energy": 6.9, "adiabatic electron affinity": 0.54}}, {"species": "H", "name": "hydrogen atom", "spins": {"H": "doublet", "H⁺": "singlet", "H⁻": "singlet"}, "in_ωB97M-V_eV": {"adiabatic ionisation energy": 13.45, "adiabatic electron affinity": 0.76}}], "thresholds": [{"bond dissociation energy at 0 K": "MeCpH → C6H7 (SMILES [CH2]C1=CC=CC1) + H", "eV": {"ωB97M-V": 3.47, "PBE0-D3(BJ)": 3.28, "r²SCAN-D4": 3.17, "B2GP-PLYP-D3(BJ)": 3.48, "CCSD(T)": 3.51}, "agreement": "They agree on its sign, and span 0.34 eV (10% of ωB97M-V's).", "of_which_eV": {"zero-point": -0.36, "spin–orbit": 0.0}}, {"dissociative ionisation": "e⁻ + MeCpH → C6H7⁺ (from the SMILES [CH2]C1=CC=CC1) + H + 2 e⁻", "eV": {"ωB97M-V": 10.37, "PBE0-D3(BJ)": 10.27, "r²SCAN-D4": 10.22, "B2GP-PLYP-D3(BJ)": 10.24, "CCSD(T)": 10.48}, "agreement": "They agree on its sign, and span 0.26 eV (3% of ωB97M-V's).", "of_which_eV": {"zero-point": -0.29, "spin–orbit": 0.0}, "dissociation_energy_of_MeCpH⁺_into_these_in_ωB97M-V_eV": 2.53}, {"dissociative ionisation": "e⁻ + MeCpH → C6H7 (SMILES [CH2]C1=CC=CC1) + H⁺ + 2 e⁻", "eV": {"ωB97M-V": 16.92, "PBE0-D3(BJ)": 16.92, "r²SCAN-D4": 16.78, "B2GP-PLYP-D3(BJ)": 17.06, "CCSD(T)": 17.12}, "agreement": "They agree on its sign, and span 0.34 eV (2% of ωB97M-V's).", "of_which_eV": {"zero-point": -0.36, "spin–orbit": 0.0}, "dissociation_energy_of_MeCpH⁺_into_these_in_ωB97M-V_eV": 9.08}, {"dissociative attachment": "e⁻ + MeCpH → C6H7⁻ (from the SMILES [CH2]C1=CC=CC1) + H", "eV": {"ωB97M-V": 2.93, "PBE0-D3(BJ)": 2.82, "r²SCAN-D4": 2.75, "B2GP-PLYP-D3(BJ)": 2.87, "CCSD(T)": 2.96}, "agreement": "They agree on its sign, and span 0.21 eV (7% of ωB97M-V's).", "of_which_eV": {"zero-point": -0.44, "spin–orbit": 0.0}}, {"dissociative attachment": "e⁻ + MeCpH → C6H7 (SMILES [CH2]C1=CC=CC1) + H⁻", "eV": {"ωB97M-V": 2.71, "PBE0-D3(BJ)": 2.7, "r²SCAN-D4": 2.49, "B2GP-PLYP-D3(BJ)": 2.97, "CCSD(T)": 2.79}, "agreement": "They agree on its sign, and span 0.48 eV (18% of ωB97M-V's).", "of_which_eV": {"zero-point": -0.36, "spin–orbit": 0.0}}, {"ion pair": "e⁻ + MeCpH → C6H7⁺ (from the SMILES [CH2]C1=CC=CC1) + H⁻ + e⁻", "eV": {"ωB97M-V": 9.61, "PBE0-D3(BJ)": 9.69, "r²SCAN-D4": 9.54, "B2GP-PLYP-D3(BJ)": 9.73, "CCSD(T)": 9.76}, "agreement": "They agree on its sign, and span 0.22 eV (2% of ωB97M-V's).", "of_which_eV": {"zero-point": -0.29, "spin–orbit": 0.0}}]}], "notes": ["In ωB97M-V the lowest dissociative ionisation here is e⁻ + MeCpH → C6H7⁺ (from the SMILES [CH2]C1=CC=CC1) + H + 2 e⁻, at 10.37 eV. It's the lowest in the other methods too.", "In ωB97M-V the lowest dissociative attachment here is e⁻ + MeCpH → MeCp⁻ + H, at 1.78 eV. It's the lowest in the other methods too."]}, "structures": [{"species": "MeCpH", "spin": "singlet", "in_ωB97X-D3(BJ)": {"parts": [{"part": "CH3", "count": 1, "distances_Å": {"C–H": [1.1, 1.103, 1.103]}, "Hirshfeld_charge_e": 0.03}, {"part": "C", "count": 1, "distances_Å": {"C–C": [1.498, 1.51]}, "Hirshfeld_charge_e": -0.02}, {"part": "CH", "count": 1, "distances_Å": {"C–C": 1.351, "C–H": 1.093}, "Hirshfeld_charge_e": -0.03}, {"part": "CH", "count": 1, "distances_Å": {"C–C": 1.474, "C–H": 1.093}, "Hirshfeld_charge_e": -0.02}, {"part": "CH", "count": 1, "distances_Å": {"C–C": [1.348, 1.505], "C–H": 1.092}, "Hirshfeld_charge_e": -0.02}, {"part": "CH2", "count": 1, "distances_Å": {"C–H": [1.106, 1.106]}, "Hirshfeld_charge_e": 0.05}], "zero_point_energy_eV": 3.308, "atoms_Å": "C 0.000 0.000 0.000; C 1.486 0.044 0.184; C 2.299 1.123 0.174; C 3.692 0.695 0.396; C 3.728 -0.644 0.540; C 2.329 -1.187 0.421; H -0.411 1.008 -0.159; H -0.277 -0.623 -0.868; H -0.499 -0.438 0.882; H 1.981 2.158 0.024; H 4.550 1.371 0.437; H 4.613 -1.260 0.715; H 2.232 -1.909 -0.411; H 2.013 -1.723 1.335"}}, {"species": "MeCpH⁺", "spin": "doublet", "⟨S²⟩_in_ωB97M-V": 0.77, "starts_relaxed": {"by the learned potential": 36, "by DFT": 2}, "in_ωB97X-D3(BJ)": {"parts": [{"part": "CH3", "count": 1, "distances_Å": {"C–H": [1.097, 1.105, 1.106]}, "Hirshfeld_charge_e": 0.2, "Hirshfeld_spin": 0.08}, {"part": "C", "count": 1, "distances_Å": {"C–C": [1.473, 1.502]}, "Hirshfeld_charge_e": 0.13, "Hirshfeld_spin": 0.29}, {"part": "CH", "count": 1, "distances_Å": {"C–C": 1.41, "C–H": 1.093}, "Hirshfeld_charge_e": 0.14, "Hirshfeld_spin": 0.14}, {"part": "CH", "count": 1, "distances_Å": {"C–C": 1.409, "C–H": 1.092}, "Hirshfeld_charge_e": 0.14, "Hirshfeld_spin": 0.06}, {"part": "CH", "count": 1, "distances_Å": {"C–C": [1.396, 1.493], "C–H": 1.094}, "Hirshfeld_charge_e": 0.21, "Hirshfeld_spin": 0.39}, {"part": "CH2", "count": 1, "distances_Å": {"C–H": [1.106, 1.106]}, "Hirshfeld_charge_e": 0.18, "Hirshfeld_spin": 0.04}], "zero_point_energy_eV": 3.285, "atoms_Å": "C 0.000 0.000 0.000; C 1.461 0.000 0.188; C 2.319 1.119 0.175; C 3.648 0.702 0.387; C 3.672 -0.686 0.540; C 2.288 -1.231 0.426; H -0.410 1.010 -0.128; H -0.256 -0.615 -0.882; H -0.488 -0.495 0.858; H 1.992 2.150 0.022; H 4.520 1.358 0.425; H 4.566 -1.291 0.719; H 2.190 -1.961 -0.399; H 1.973 -1.771 1.339"}}], "notes_on_the_results": {"doubts": ["The methods disagree on the spin of C5H5⁺ (from the SMILES [C]1=CC=CC1): the triplet is lower in PBE0-D3(BJ) and r²SCAN-D4, by up to 0.23 eV. The relaxed C5H5⁺ (from the SMILES [C]1=CC=CC1) is taken as the singlet in every method.", "The methods disagree on the spin of MeCp⁺: the singlet is lower in ωB97M-V, by up to 0.04 eV. The relaxed MeCp⁺ is taken as the triplet in every method.", "In the reference determinant of B2GP-PLYP-D3(BJ), C6H7 (SMILES [CH2]C1=CC=CC1) is a mixture of spins (⟨S²⟩ is 0.93, against 0.75 for a pure doublet), which makes B2GP-PLYP-D3(BJ) less sure."]}, "run_times": ["ωB97X-D3(BJ) relaxations of a neutral species, with its vibrations, and its single points in four functionals and with spin–orbit coupling, and its ions at that structure, its Hartree–Fock orbitals and its dipole in small fields, in PySCF, 6 runs (1 to 14 atoms): 6 to 669 s each on 4 vCPUs (AMD EPYC).", "CCSD(T) in a quadruple-zeta basis, in PySCF, 18 runs (10 to 14 atoms): 94 to 1,195 s each on 8 vCPUs (AMD EPYC, Intel Xeon).", "search over the ions' shapes, conformers and spins, with the learned potential OrbMol-v2, 5 runs (4 to 14 atoms): 24 to 146 s each on 4 vCPUs (AMD EPYC, Intel Xeon).", "ωB97X-D3(BJ) relaxations of a cation, with its vibrations, and its single points in four functionals and with spin–orbit coupling, in PySCF, 6 runs (1 to 14 atoms): 4 to 494 s each on 4 vCPUs (AMD EPYC).", "ωB97X-D3(BJ) relaxations of an anion, in PySCF (14 atoms): 170 s on 4 vCPUs (AMD EPYC).", "search over shapes, conformers and spins, with the learned potential OrbMol-v2, 2 runs (10 to 13 atoms): 21 to 30 s each on 4 vCPUs (AMD EPYC).", "ωB97X-D3(BJ) relaxations of an anion, with its vibrations, and its single points in four functionals and with spin–orbit coupling, in PySCF, 5 runs (1 to 13 atoms): 4 to 534 s each on 4 vCPUs (AMD EPYC).", "CCSD(T) in a quadruple-zeta basis, in PySCF, 6 runs (1 to 4 atoms): 4 to 14 s each on 4 vCPUs (AMD EPYC)."]}